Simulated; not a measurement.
{"formula": "Pt3Ag2", "space_group": "R-3m", "property": "relaxed structure and formation energy", "method": {"name": "r²SCAN", "program": "dft", "known_error": "On alloys and other crystals with few anions or none in our tests, it missed measured formation enthalpies by 0.05 eV per atom and volumes by 1.5% on average. Its competing phases and elements may have used any of our builds. Put on one zero, their energies agreed within 0.13 meV per atom in nine of ten, but about one magnetic run in fifty ended in another state."}, "notes": ["A learned potential took the relaxation's first steps, and DFT finished it. No distortion of lower symmetry was looked for, except any that an order of spins or orbitals brings, so the crystal may be unstable against one.", "The values with spin–orbit coupling rest on a further run, with no atom moved. All the others leave it out.", "The hull is built from a list of measured and predicted phases of these elements, in the same method. Most of those were relaxed by a learned potential and then loosely by DFT, which in a few left the potential's cell as it was.", "In our tests the cohesive energies of 22 transition metals missed by 0.4 eV per atom on average, and a compound carries its elements' errors in proportion.", "The states at the Fermi level are averaged over about 0.1 eV.", "A label such as Pt1 counts that element's sites, in the structure's order.", "The formation energy is relative to fcc Pt and fcc Ag.", "Our list of phases has no other structure of this formula, so none was compared."], "structure": {"cell": {"a": 2.774, "c": 35.715}, "sites": [["Pt", "3a", 0, 0, 0], ["Pt", "6c", 0, 0, 0.1998], ["Ag", "6c", 0, 0, 0.4003]], "relaxed_in": "r²SCAN", "before_relaxation": {"source": "a calculated one from the Alexandria database", "space_group": "R-3m", "cell": {"a": 2.815, "c": 35.509}, "sites": [["Pt", "3a", 0, 0, 0], ["Pt", "6c", 0, 0, 0.1994], ["Ag", "6c", 0, 0, 0.4003]]}}, "values": {"formation_energy_eV_per_atom": -0.044, "energy_above_hull_meV_per_atom": 22, "cohesive_energy_eV_per_atom": 4.6, "band_gap_eV": 0.0, "states_at_fermi_level_per_eV_per_atom": 0.75, "unenhanced_sommerfeld_coefficient_mJ_per_K2_per_mol_of_atoms": 1.76, "density_g_per_cm3": 16.76, "volume_Å3_per_atom": 15.87, "magnetic_order": "none", "formation_energy_with_spin_orbit_eV_per_atom": -0.038, "band_gap_with_spin_orbit_eV": 0.0, "states_at_fermi_level_with_spin_orbit_per_eV_per_atom": 0.65, "dimensions_of_bonding": 3, "is_polar": false, "nearest_neighbours_Å": {"Ag–Ag": 2.77, "Pt–Pt": 2.77}, "neighbours": {"Pt1": "6 Pt at 2.77 Å and 6 Ag at 2.88 Å [cuboctahedron]", "Pt2": "9 Pt (6 at 2.77 and 3 at 2.86 Å) and 3 Ag at 2.87 Å [cuboctahedron]", "Ag": "6 Ag at 2.77 Å and 6 Pt (3 at 2.87 and 3 at 2.88 Å) [cuboctahedron]"}, "lowest_mixture_of_other_formulas": [{"formula": "PtAg", "space_group": "R-3m", "share_of_atoms": 0.8, "formation_energy_eV_per_atom": -0.082, "structure_is_from": "the Materials Project"}, {"formula": "Pt", "share_of_atoms": 0.2}], "energy_above_that_mixture_meV_per_atom": 22}, "notes_on_the_results": {"notes": ["The relaxed crystal is itself among the listed phases, one from Alexandria.", "No lower state came from starting with parallel or opposed spins. The first, coarse run had moments, which died in the relaxation."]}, "run_times": {"relaxation_and_ground_state": ["The learned potential PET-MAD, first guess at the structure, which DFT may not use (5 atoms): 12 s on 4 vCPUs (Intel Xeon).", "r²SCAN single point, 11 runs: from 4 s (5 atoms, 128 k-points, spin-polarised) to 57 s (10 atoms, 256 k-points, spin-polarised, light settings) on 4 vCPUs, summing to 2.8 min.", "r²SCAN relaxation, 3 runs (5 atoms): from 13 s (675 k-points, spin-polarised, 4 steps) to 47 s (1,323 k-points, 4 steps) on 4 vCPUs, summing to 80 s.", "r²SCAN single point with band energies (5 atoms, 675 k-points, bands at 315 k-points): 22 s on 4 vCPUs (Intel Xeon 6975P-C).", "r²SCAN single point with density of states (5 atoms, 256 k-points, 2,048-point k-mesh for the density of states): 9 s on 4 vCPUs (Intel Xeon 6975P-C).", "r²SCAN+SOC single point with density of states (5 atoms, 256 k-points, 2,048-point k-mesh for the density of states): 32 s on 4 vCPUs (Intel Xeon Platinum 8488C).", "Together these used 22 vCPU-minutes."]}}